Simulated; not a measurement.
{"material": "amorphous Ge₂₈As₂₁Se₅₁", "nominal_atomic_percent": {"As": 21.0, "Ge": 28.0, "Se": 51.0}, "how_its_cells_were_made": "A learned potential (a NEP) cooled 6 melts of about 100 atoms (starting temperature 1200 K) at 0.7 K/ps, under 0.3 GPa, and another, PET-MAD, annealed them. VASP, in r²SCAN+rVV10 without spin, then relaxed each glass's atoms and volume at 0 K. The melts were cooled under a load, which was chosen to bring six trial glasses near their measured densities. So fast a quench leaves more disorder than a real glass has, and the composition may really crystallise or unmix.", "cell": "Number 2 of 6. One cell's values scatter about the glass's.", "atoms_in_the_cell": {"As": 22, "Ge": 29, "Se": 53}, "structure": {"method": "A learned potential's quench, last relaxed in r²SCAN+rVV10 by our DFT code.", "cubic_cell_side_angstrom": 14.25, "positions_angstrom": {"As": [[9.31, 12.23, 10.64], [6.07, 4.77, 1.13], [11.96, 11.72, 6.11], [8.03, 13.41, 2.36], [6.03, 10.18, 0.63], [2.95, 3.85, 10.79], [11.13, 2.27, 0.28], [3.87, 8.09, 3.36], [13.66, 7.9, 13.66], [12.79, 0.93, 4.33], [6.46, 7.26, 10.96], [13.22, 11.3, 2.88], [2.22, 2.15, 12.46], [3.87, 2.68, 8.83], [10.96, 10.93, 3.99], [1.27, 3.76, 4.2], [9.61, 11.71, 13.11], [11.72, 3.39, 2.46], [2.29, 6.45, 2.15], [11.9, 4.8, 5.38], [2.29, 7.29, 10.72], [8.17, 6.52, 9.26]], "Ge": [[2.65, 9.87, 0.19], [8.83, 0.06, 13.32], [11.27, 8.2, 6.67], [0.76, 4.36, 9.77], [13.93, 3.6, 6.12], [12.94, 0.52, 0.47], [13.89, 11.69, 12.55], [6.3, 7.33, 2.69], [10.1, 3.14, 5.72], [5.1, 7.7, 6.88], [4.87, 1.83, 4.64], [8.06, 6.21, 12.51], [11.73, 10.5, 12.93], [11.58, 9.76, 9.34], [12.84, 5.57, 14.22], [0.52, 1.16, 10.99], [1.87, 9.45, 11.9], [6.73, 4.75, 8.34], [14.17, 3.14, 2.25], [4.03, 13.06, 6.63], [3.61, 0.43, 9.74], [6.83, 4.77, 5.85], [5.12, 1.43, 2.17], [7.11, 13.22, 4.7], [8.6, 0.67, 8.29], [7.97, 9.75, 13.33], [10.34, 13.65, 6.63], [3.57, 10.16, 8.81], [6.24, 12.61, 0.83]], "Se": [[3.26, 10.26, 2.78], [0.65, 4.46, 0.36], [13.32, 2.71, 9.92], [3.1, 7.82, 5.61], [2.34, 11.51, 7.23], [5.27, 13.33, 8.67], [5.75, 9.7, 7.95], [8.94, 7.69, 14.15], [5.08, 6.82, 0.38], [6.17, 2.8, 9.59], [0.3, 10.74, 10.52], [11.33, 8.66, 11.43], [4.19, 3.2, 0.9], [9.65, 9.34, 7.99], [11.8, 13.02, 1.59], [11.13, 5.91, 7.35], [7.18, 9.66, 2.63], [11.56, 12.1, 9.77], [2.17, 8.26, 8.53], [11.47, 5.7, 1.87], [13.53, 1.31, 6.56], [3.86, 0.49, 12.1], [8.54, 12.01, 6.11], [0.67, 6.07, 3.91], [4.62, 5.9, 8.34], [3.86, 10.6, 11.1], [8.55, 4.29, 4.31], [12.01, 9.17, 0.65], [9.57, 5.35, 10.85], [7.03, 7.18, 5.63], [10.36, 0.96, 4.63], [0.92, 8.32, 1.36], [1.17, 11.88, 0.07], [9.61, 0.38, 10.83], [7.36, 9.49, 11.07], [11.05, 8.49, 4.34], [1.15, 4.92, 7.5], [0.05, 6.4, 10.82], [1.38, 13.96, 9.33], [5.12, 11.95, 4.86], [7.36, 4.13, 13.42], [13.99, 12.26, 4.91], [4.67, 4.19, 4.94], [6.7, 13.28, 12.81], [11.68, 3.9, 12.9], [6.88, 1.13, 5.71], [13.21, 8.97, 7.83], [7.51, 1.43, 1.85], [3.0, 0.8, 5.76], [4.16, 13.65, 1.4], [0.73, 0.99, 1.57], [13.09, 14.04, 12.31], [9.57, 2.93, 8.02]]}}, "density": {"method": "The volume that VASP's r²SCAN+rVV10 gave after the learned potential's quench.", "known_error": "It was about 4% under the measured density in 32 chalcogenide glasses and films.", "g_per_cm3": 4.56}, "thermal_conductivity": {"method": "Calculated by the harmonic theory of Allen and Feldman, in r²SCAN+rVV10 without spin, by our plane-wave PAW DFT code. That relaxed the cell's atoms again at its volume, to 0.003 eV/Å, and found its force constants by perturbation theory, at 300 eV and Γ. They were interpolated to 4×4×4 wavevectors, with the long-ranged forces of the Born charges. A mode's diffusivity sums its couplings to the others by the heat flux, and we gave that sum's delta function a Gaussian's standard deviation of 0.4 meV, which is four spacings of the lower half of the modes. The modes have Bose–Einstein statistics, and the structure is frozen at every temperature. Anharmonicity, the long free paths of sound waves, any electrons' heat and a film's interfaces are left out.", "known_error": "It usually reads low, and it failed its check on changes. For about 35 chalcogenide glasses and films at room temperature, it gave a median of about 0.75 of the measured value, and 0.6 to 1.15 for eight in ten. Most bulk selenides read about 0.7, as did Ge₂Sb₂Te₅, the best-measured film, while one laboratory's films and two Te-rich glasses mostly read high. It followed the changes among bulk Ge–Ga–Se glasses, but among like tellurides it did worse than assuming none. Other temperatures are unchecked, and many such glasses soften or crystallise below 600 K.", "at_300_k_w_per_m_k": 0.168, "along_x_y_and_z_at_300_k_w_per_m_k": [0.123, 0.206, 0.176], "by_temperature_w_per_m_k": {"100 K": 0.149, "150 K": 0.16, "200 K": 0.164, "250 K": 0.167, "300 K": 0.168, "400 K": 0.17, "500 K": 0.17, "600 K": 0.171}}, "dielectric_response": {"method": "Perturbation theory in r²SCAN+rVV10 by our DFT code, on one shifted k-point, with the ions' part from the harmonic modes at Γ. One soft mode can dominate that part in a cell.", "known_error": "These weren't checked against measurements, and defect levels in a quenched cell's gap can inflate them. In 99 chalcogenide cells the electronic constant was a median 6% above that of a method in VASP, and the static one 9%. In this cell, the program warned that the k-points may be too few for this response.", "electronic_dielectric_constant": 9.22, "static_dielectric_constant": 13.6, "mean_born_charges_e": {"As": 0.63, "Ge": 2.2, "Se": -1.47}}, "run_times": ["r²SCAN+rVV10 relaxation, perturbation theory with a field and Allen–Feldman sums in our DFT code (104 atoms): 776 s on 16 vCPUs (AMD EPYC)."]}